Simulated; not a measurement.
{"material": "amorphous Ga₃₂Si₂₈W₂₀Zn₂₀ oxide", "nominal_atomic_percent": {"Ga": 11.27, "O": 64.79, "Si": 9.86, "W": 7.04, "Zn": 7.04}, "how_its_cells_were_made": "The learned potential PET-MAD-S 1.6 cooled 6 melts of about 100 atoms (starting temperature 3400 to 4300 K) at 75 to 96 K/ps, with its pressure corrected to DFT's, to 45% of their starting temperature, and then to 300 K in a few ps. VASP, in r²SCAN+rVV10 without spin, then relaxed each glass's atoms and volume at 0 K. Springs kept the hot anions from pairing. So fast a quench leaves more disorder than a real glass has, and the composition may really crystallise or unmix.", "cells": 6, "density": {"method": "The volume that VASP's r²SCAN+rVV10 gave after the learned potential's quench.", "known_error": "It was 4% from the measured density (root mean square) in 45 oxide glasses and dense films.", "g_per_cm3": 4.63}, "thermal_conductivity": {"method": "Calculated by the harmonic theory of Allen and Feldman, in r²SCAN+rVV10 without spin, by our plane-wave PAW DFT code. That relaxed each cell's atoms again at its volume, to 0.003 eV/Å, and found its force constants by perturbation theory, at 500 eV and Γ. They were interpolated to 4×4×4 wavevectors, with the long-ranged forces of the Born charges. A mode's diffusivity sums its couplings to the others by the heat flux, and we gave that sum's delta function a Gaussian's standard deviation of 1.1 to 1.2 meV, which is four spacings of the lower half of the modes. The modes have Bose–Einstein statistics, and the structure is frozen at every temperature. Anharmonicity, the long free paths of sound waves, any electrons' heat and a film's interfaces are left out.", "known_error": "It usually reads low, and it failed its check on films. For about 55 bulk oxide glasses at room temperature, it gave a median 0.8 of the measured value, and 0.65 to 1.1 for eight in ten. About a quarter of those were measured as diffusivities, which we multiplied by our own heat capacities. For 19 oxide and nitride films the median was 0.8 too, but that range was 0.5 to 1.6, and it predicted the changes between one laboratory's films no better than assuming none. In–Zn and In–Ga–Zn oxides read 0.45 to 0.75, and no oxide of Hf or Zr could be checked. Other temperatures are nearly unchecked, and the cold values can be much lower still, as Si₃N₄'s was at 100 K.", "numerical_tests": "In tests on three to fourteen oxide cells each, other k-points, a higher cutoff or HSE06 moved the value at 300 K by under 2%. Twice the atoms moved Al₂O₃'s by 2%, and SiO₂'s by −1 ± 8%. VASP's force constants, with our own sum, agreed within 3% in two cells.", "at_300_k_w_per_m_k": 0.578, "its_standard_error_over_the_cells": 0.02, "by_cell_at_300_k_w_per_m_k": {"1": 0.572, "2": 0.609, "3": 0.498, "4": 0.605, "5": 0.59, "6": 0.595}, "thermal_diffusivity_at_300_k_mm2_per_s": 0.276, "by_temperature_w_per_m_k": {"100 K": 0.348, "150 K": 0.444, "200 K": 0.505, "250 K": 0.547, "300 K": 0.578, "400 K": 0.62, "500 K": 0.645, "600 K": 0.662}}, "minimum_thermal_conductivity": {"method": "Cahill and Pohl's formula, for comparison, with the speeds of sound from Voigt's averages of VASP's r²SCAN+rVV10 elastic constants. For those a learned potential proposed how the ions follow a strain.", "known_error": "For about 75 oxides and nitrides, the value at 300 K was a median 1.0 times the measured one, and 0.7 to 1.6 for eight in ten. Such cells' Young's moduli average about a fifth under the measured ones, so the speeds are probably a tenth low.", "longitudinal_and_transverse_speeds_km_per_s": [4.17, 2.26], "at_300_k_w_per_m_k": 0.78, "at_high_temperature_w_per_m_k": 0.84}, "thermodynamics": {"method": "Our harmonic sums over the same r²SCAN+rVV10 modes of our DFT code, at constant volume.", "known_error": "They weren't checked against measurements. They leave out anharmonicity, expansion, the glass transition and the configurational entropy.", "heat_capacity_j_per_g_k": {"100 K": 0.199, "150 K": 0.287, "200 K": 0.355, "250 K": 0.409, "300 K": 0.452, "400 K": 0.512, "500 K": 0.55, "600 K": 0.575}, "vibrational_entropy_at_300_k_j_per_k_and_mole_of_atoms": 19.4, "zero_point_energy_mev_per_atom": 80.4}, "vibrations": {"method": "Our sums over the same harmonic r²SCAN+rVV10 modes and Allen–Feldman diffusivities of our DFT code, with the cells pooled. A participation ratio is 1 where all atoms share a mode's energy equally.", "known_error": "They weren't checked against measurements. In four cells of various glasses, VASP's wavenumbers agreed within about 5 cm⁻¹ (root mean square). So small a cell describes the lowest band poorly, and overstates a localised mode's participation ratio.", "columns": ["per cent of the modes", "their mean diffusivity in mm²/s", "per cent of the conductivity at 300 K", "their mean participation ratio at Γ", "per cent of the infrared intensity at Γ, by the Born charges of every cell"], "by_wavenumber_per_cm": {"0 to 100": [10.9, 0.493, 27.7, 0.26, 0.7], "100 to 200": [17.0, 0.373, 31.5, 0.38, 3.1], "200 to 300": [15.3, 0.277, 19.7, 0.38, 6.3], "300 to 400": [12.1, 0.187, 9.5, 0.32, 6.6], "400 to 500": [9.6, 0.121, 4.2, 0.23, 7.3], "500 to 600": [8.1, 0.1, 2.4, 0.16, 9.2], "600 to 700": [5.4, 0.092, 1.2, 0.11, 9.9], "700 to 800": [4.8, 0.128, 1.2, 0.11, 14.0], "800 to 900": [5.3, 0.148, 1.2, 0.12, 16.2], "900 to 1000": [5.4, 0.143, 0.9, 0.12, 11.9], "1000 to 1100": [4.5, 0.123, 0.5, 0.09, 10.6], "1100 to 1200": [1.5, 0.123, 0.1, 0.04, 4.1], "1200 to 1300": [0.1, 0.04, 0.0, 0.02, 0.2]}}, "dielectric_response": {"method": "Perturbation theory in r²SCAN+rVV10 by our DFT code, on a shifted 2×2×2 mesh, with the ions' part from the harmonic modes at Γ. One soft mode can dominate that part in a cell, so these are medians over every cell.", "known_error": "These weren't themselves checked against measurements. In 356 oxide cells both constants were a median 2% above those of a method in VASP, whose static constant erred by about 25% against measured oxides. That one was 1.6 to 1.8 times too high for five of nine films with much La or Zr, and only 0.4 to 0.6 of the four highest measured constants, those of Nb₂O₅, SrTa₂O₆, LaLuO₃ and a bismuth borate.", "electronic_dielectric_constant": 3.12, "static_dielectric_constant": 9.31, "mean_born_charges_e": {"Ga": 3.03, "O": -1.8, "Si": 3.37, "W": 4.79, "Zn": 2.19}}, "run_times": ["r²SCAN+rVV10 relaxation, perturbation theory with a field and Allen–Feldman sums in our DFT code, 6 runs (97 to 102 atoms): 531 to 884 s each on 16 vCPUs (AMD EPYC)."]}